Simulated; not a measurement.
{"formula": "Ac3BiSn4O14", "space_group": "R-3m", "property": "Mössbauer parameters", "of": {"nucleus": "119Sn"}, "method": {"name": "r²SCAN", "program": "dft", "known_error": "In our tests its isomer shifts missed 27 measured ones by 0.12 mm/s on average, and its splittings were typically a quarter off, and too large for tin(II)."}, "notes": ["The parameters are for atoms at rest. Velocities are for the γ ray of 23.87 keV. The splitting has the sign of eQVzz, for the excited level's tabulated quadrupole moment Q of −132 mb (Stone, IAEA, INDC(NDS)-0833, 2021). A site's number counts its element's sites in the structure's order.", "The isomer shift is against CaSnO₃ or SnO₂, from the density at the nucleus by a straight line that is fitted to the measured shifts of 27 sites. How well it ranks similar crystals hasn't been tested.", "Spin–orbit coupling is left out, which can move the gradients at and beside Bi and Sn. In our tests it moved some heavy elements' by next to nothing, and Bi's in Bi₂Se₃ by over half."], "values": {"sites": {"Sn1": {"isomer_shift_mm_per_s": 0.14, "quadrupole_splitting_mm_per_s": -0.35, "Vzz_1e21_V_per_m2": 4.19, "asymmetry": 0, "Vzz_axis": "along c"}, "Sn2": {"isomer_shift_mm_per_s": 0.14, "quadrupole_splitting_mm_per_s": -0.32, "Vzz_1e21_V_per_m2": 3.86, "asymmetry": 0.07, "Vzz_axis": "at 67° to its shortest bond (to O)"}}, "mean_isomer_shift_mm_per_s": 0.14}, "structure": {"cell": {"a": 7.692, "c": 18.709}, "sites": [["Bi", "3a", 0, 0, 0], ["Ac", "9d", 0.5, 0, 0.5], ["Sn", "3b", 0, 0, 0.5], ["Sn", "9e", 0.5, 0, 0], ["O", "6c", 0, 0, 0.1201], ["O", "18h", 0.1347, 0.8653, 0.4425], ["O", "18h", 0.1352, 0.8648, 0.6915]], "relaxed_in": "r²SCAN", "starting_structure": "a guess, made by putting other elements into another crystal's structure, and relaxing or resizing it with learned potentials"}, "ground_state": {"method": "r²SCAN", "program": "dft", "energy_above_hull_meV_per_atom": 0, "magnetic_order": "none"}, "notes_on_the_results": {"notes": ["By Löwdin's projections, Sn1's valence shell holds 0.82 s and 1.45 p electrons, of which the p orbital along the axis of Vzz holds 0.47 electrons, and the two across it 0.49 each on average; Sn2's valence shell holds 0.83 s and 1.46 p electrons, of which the p orbital along the axis of Vzz holds 0.48 electrons, and the two across it 0.49 each on average. These counts move charge from anions to cations, so they compare only between sites with like neighbours, and to about 0.03 electron. In our tests an imbalance of under 0.2 electron followed the gradient poorly. In a few test crystals an s electron was worth about +3.6 mm/s of shift, and a p electron −0.4.", "The remaining notes are on the crystal's structure and ground state.", "Without spin–orbit coupling, a wide gap in r²SCAN of an oxide of Bi is typically within about 10% of the measured edge of absorption."]}, "run_times": {"this_property": ["r²SCAN single point with electric field gradients (22 atoms, 5×5×5 k-mesh): 57 s on 4 vCPUs (Intel Xeon).", "r²SCAN single point (22 atoms, 5×5×5 k-mesh): 60 s on 4 vCPUs (Intel Xeon).", "Together these used 7.8 vCPU-minutes."]}}